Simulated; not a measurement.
{"formula": "V6IrGa", "space_group": "Pm-3", "property": "relaxed structure and formation energy", "method": {"name": "r²SCAN", "program": "dft", "known_error": "On alloys and other crystals with few anions or none in our tests, it missed measured formation enthalpies by 0.05 eV per atom and volumes by 1.5% on average. Its competing phases and elements may have used one too. Put on one zero, their energies agreed within 0.13 meV per atom in nine of ten, but about one magnetic run in fifty ended in another state."}, "notes": ["A learned potential took the relaxation's first steps, and DFT finished it. No distortion of lower symmetry was looked for, except any that an order of spins or orbitals brings, so the crystal may be unstable against one.", "The values with spin–orbit coupling rest on a further run, with no atom moved. All the others leave it out.", "The hull is built from a list of measured and predicted phases of these elements, in the same method. Most of those were relaxed by a learned potential and then loosely by DFT, which in a few left the potential's cell as it was.", "In our tests the cohesive energies of 22 transition metals missed by 0.4 eV per atom on average, and a compound carries its elements' errors in proportion.", "The states at the Fermi level are averaged over about 0.1 eV.", "The formation energy is relative to bcc V, fcc Ir and α-Ga.", "Our list of phases has no other structure of this formula, so none was compared."], "structure": {"cell": {"a": 4.751}, "sites": [["V", "6f", 0.2468, 0, 0.5], ["Ir", "1a", 0, 0, 0], ["Ga", "1b", 0.5, 0.5, 0.5]], "relaxed_in": "r²SCAN", "before_relaxation": {"source": "a calculated one from the Open Quantum Materials Database", "space_group": "Pm-3", "cell": {"a": 4.759}, "sites": [["V", "6f", 0.2459, 0, 0.5], ["Ir", "1a", 0, 0, 0], ["Ga", "1b", 0.5, 0.5, 0.5]]}}, "values": {"formation_energy_eV_per_atom": -0.408, "energy_above_hull_meV_per_atom": 12, "cohesive_energy_eV_per_atom": 5.16, "band_gap_eV": 0.0, "states_at_fermi_level_per_eV_per_atom": 0.93, "unenhanced_sommerfeld_coefficient_mJ_per_K2_per_mol_of_atoms": 2.19, "density_g_per_cm3": 8.79, "volume_Å3_per_atom": 13.41, "magnetic_order": "none", "formation_energy_with_spin_orbit_eV_per_atom": -0.414, "band_gap_with_spin_orbit_eV": 0.0, "states_at_fermi_level_with_spin_orbit_per_eV_per_atom": 0.92, "dimensions_of_bonding": 3, "is_polar": false, "nearest_neighbours_Å": {"V–V": 2.35, "V–Ir": 2.65, "V–Ga": 2.66}, "neighbours": {"V": "10 V (1 at 2.35, 1 at 2.41 and 8 at 2.91 Å), 2 Ir at 2.65 Å and 2 Ga at 2.66 Å", "Ir": "12 V at 2.65 Å [icosahedron]", "Ga": "12 V at 2.66 Å [icosahedron]"}, "lowest_mixture_of_other_formulas": [{"formula": "V3Ga", "space_group": "Fm-3m", "share_of_atoms": 0.5, "formation_energy_eV_per_atom": -0.278, "structure_is_from": "our own calculations"}, {"formula": "V3Ir", "space_group": "Pm-3n", "share_of_atoms": 0.5, "formation_energy_eV_per_atom": -0.563, "structure_is_from": "the Materials Project"}], "energy_above_that_mixture_meV_per_atom": 12}, "notes_on_the_results": {"notes": ["The relaxed crystal is itself among the listed phases, one from OQMD.", "No lower state came from starting with parallel or opposed spins."]}, "run_times": {"relaxation_and_ground_state": ["The learned potential PET-OMat, first guess at the structure, which DFT may not use (8 atoms): 7 s on 4 vCPUs (Intel Xeon).", "r²SCAN single point, 8 runs (8 atoms): from 6 s (432 k-points, light settings) to 28 s (432 k-points, spin-polarised, light settings) on 4 vCPUs (AMD EPYC), summing to 1.9 min.", "r²SCAN single point, 3 runs (16 atoms, spin-polarised, light settings): from 14 s (6×6×6 k-mesh) to 28 s (216 k-points) on 16 vCPUs (AMD EPYC), summing to 62 s.", "r²SCAN relaxation (8 atoms, 432 k-points, 5 steps): 11 s on 4 vCPUs (AMD EPYC).", "r²SCAN single point with band energies (8 atoms, 432 k-points, bands at 121 k-points): 13 s on 4 vCPUs (AMD EPYC).", "r²SCAN single point with density of states (8 atoms, 250 k-points, 2,000-point k-mesh for the density of states): 13 s on 4 vCPUs (AMD EPYC).", "r²SCAN+SOC single point with density of states (8 atoms, 250 k-points, 2,000-point k-mesh for the density of states): 14 s on 16 vCPUs (AMD EPYC).", "Together these used 31 vCPU-minutes."]}}